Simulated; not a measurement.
{"formula": "Eu5Rh2", "space_group": "C2/c", "property": "electric field gradients and quadrupole couplings", "method": {"name": "r²SCAN", "program": "dft", "known_error": "In our tests on 74 crystals, none a known magnet or with a U, 83 quadrupole couplings lay typically 10% from the measured ones, but small ones can be far off, and in four salts with nearly degenerate d orbitals Fe's Mössbauer splittings were mostly 1.6 to 3 times too large."}, "notes": ["The gradients are for atoms at rest. Vzz is the tensor's principal value of largest size. A coupling is the size of eQVzz/h, for the isotope's tabulated quadrupole moment Q (Stone, IAEA, INDC(NDS)-0833, 2021). A site's number counts its element's sites in the structure's order.", "Spin–orbit coupling is left out, which can move the gradients at and beside Eu. In our tests it moved some heavy elements' by next to nothing, and Bi's in Bi₂Se₃ by over half.", "We haven't compared a gradient at Eu with measurement, so the known error doesn't cover it.", "The gradients are those of the magnetic state, whose order, uneven filling of the orbitals or slight distortion can give a site a gradient or an asymmetry that the structure's symmetry forbids. Where it makes a site's atoms differ, the largest is given. An NQR line leaves out the hyperfine field of that order, which would split it.", "The remaining notes are on the crystal's structure and ground state.", "r²SCAN puts Eu's filled 4f levels too high, which narrows the gap of a compound of divalent Eu or closes it, and its volume can be 5% too small.", "r²SCAN can choose the wrong magnetic order in a metal."], "caution": "Some of these results are doubtful; see the notes after them.", "structure": {"cell": {"a": 16.431, "b": 6.641, "c": 7.616, "beta": 96.94}, "sites": [["Eu", "4e", 0, 0.0757, 0.25], ["Eu", "8f", 0.0908, 0.3892, 0.918], ["Eu", "8f", 0.2165, 0.0811, 0.3181], ["Rh", "8f", 0.1106, 0.2123, 0.5805]], "relaxed_in": "r²SCAN", "starting_structure": "a calculated one from the Open Quantum Materials Database"}, "values": {"sites": {"Eu1": {"Vzz_1e21_V_per_m2": -7.18, "asymmetry": 0.11, "Vzz_axis": "at 71° to its shortest bond (to Rh)", "isotope": "151Eu", "quadrupole_coupling_size_MHz": 157, "highest_NQR_line_MHz": 46.9}, "Eu2": {"Vzz_1e21_V_per_m2": -5.8, "asymmetry": 0.87, "Vzz_axis": "at 25° to its shortest bond (to Rh)", "isotope": "151Eu", "quadrupole_coupling_size_MHz": 127, "highest_NQR_line_MHz": 34.3}, "Eu3": {"Vzz_1e21_V_per_m2": 8.54, "asymmetry": 0.7, "Vzz_axis": "at 80° to its shortest bond (to Rh)", "isotope": "151Eu", "quadrupole_coupling_size_MHz": 186, "highest_NQR_line_MHz": 51.8}, "Rh": {"Vzz_1e21_V_per_m2": 3.26, "asymmetry": 0.67}}}, "ground_state": {"method": "r²SCAN", "program": "dft", "energy_above_hull_meV_per_atom": 0, "magnetic_order": "ferromagnetic"}, "notes_on_the_results": {"notes": ["At Rh, a coarser mesh of k-points may change the gradient by up to a quarter, or by 0.04 × 10²¹ V/m² where it is small.", "Where the asymmetry is near 1, Vzz's sign and axis say little."]}, "run_times": {"this_property": ["r²SCAN single point with electric field gradients, 2 runs (14 atoms, spin-polarised): 5.0 min (240 k-points) and 11 min (480 k-points) on 16 vCPUs (AMD EPYC)."]}}